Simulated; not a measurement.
{"formula": "ZnNiTe", "space_group": "R3m", "property": "band gap", "method": {"name": "HSE06, without phonons or spin–orbit coupling", "program": "dft", "known_error": "In our tests HSE06 closed several narrow gaps, of up to 0.3 eV, and an optical one of 0.75 eV. A zero can also be false where the real crystal has a lower symmetry."}, "notes": ["The calculation keeps the crystal's symmetry, so it could miss a gap that needs orbitals or charges to order, or atoms to pair."], "values": {"band_gap_eV": 0.0, "band_gap_with_spin_orbit_eV": null}, "structure": {"cell": {"a": 4.042, "c": 24.47}, "sites": [["Zn", "3a", 0, 0, 0], ["Zn", "3a", 0, 0, 0.3971], ["Ni", "3a", 0, 0, 0.1026], ["Ni", "3a", 0, 0, 0.7123], ["Te", "3a", 0, 0, 0.6098], ["Te", "3a", 0, 0, 0.8143]], "relaxed_in": "r²SCAN+rVV10", "starting_structure": "a calculated one from the Alexandria database"}, "ground_state": {"method": "r²SCAN+rVV10", "program": "dft", "energy_above_hull_meV_per_atom": 72, "band_gap_eV": 0.0, "band_gap_with_spin_orbit_eV": 0.0, "magnetic_order": "none"}, "notes_on_the_results": {"notes": ["HSE06 with spin–orbit coupling wasn't run, since so plain a metal would have no gap with it either."]}, "run_times": {"this_property": ["HSE06 single point with band energies (6 atoms, 196 k-points, bands at 4 k-points): 35 s on 16 vCPUs (AMD EPYC).", "HSE06 single point (6 atoms, 196 k-points): 15 s on 16 vCPUs (AMD EPYC).", "Together these used 13 vCPU-minutes."]}}